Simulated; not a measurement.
{"material": "amorphous Ge₃₁Te₃₆Se₃₃", "family": "selector and phase-change alloys", "design": {"base": "Ge", "second": "Se", "second_percent": 33, "third": "Te", "third_percent": 36, "fourth": null, "fourth_percent": 0}, "nominal_atomic_percent": {"Ge": 31.0, "Se": 33.0, "Te": 36.0}, "method": "One cell of this glass, which learned potentials quenched from the melt and DFT then relaxed. One cell's values scatter about the glass's. The melts were cooled under a load, which was chosen to bring six trial glasses near their measured densities. So fast a quench leaves more disorder than a real glass has, and the composition may really crystallise or unmix. VASP then calculated the cells in r²SCAN+rVV10 at one k-point, without spin. A cell counts as relaxed if no force is over 0.15 eV/Å. A learned potential proposes how the ions follow a strain or a field, and directions in which it slides are pinned. That can leave one cell's modulus a fifth too high. The moduli are Voigt's averages, an upper bound. Neighbours are counted within 0.4 Å of the sum of their covalent radii but not across four-membered rings, and their means are over the atoms. The mean bond length averages each kind of bond's median. The formation energy is from the elements' crystals and molecules, whose runs had their own cutoff and k-meshes, with no correction. The electrons' responses are plain r²SCAN's. The spectrum is of independent electrons on a finer mesh, with the empty bands raised by HSE06's shift. Tauc's line is fitted where α is 100,000 to 400,000 per cm. The index is at 1550 nm, from that spectrum alone. The index leaves out the defects' absorption, below the Tauc gap or under 0.25 eV in r²SCAN. A nearly gapless cell's index can be a fifth from the others'.", "check_against_measurements": {"summary": "Against measurements on chalcogenide films and glasses, this method's mean error, and its root-mean-square error in a change, were: density 3% low and 4% (32 cases, and 1 with no value); Young's modulus 14% low and 20% (32 cases); index 7% high and 11% (18 cases); dielectric constant κ 4% high and 24% (8 cases, and 2 with no value); Tauc gap 22% low and 29% (27 cases). Over amorphous materials of all sorts, they were 1% high and 2% for 50 bond lengths, and 1% high and 13% for 53 coordination numbers. Between like materials the Tauc gap did no better than predicting no change. There were too few cases to judge dielectric constant κ. No formation energy or thermal conductivity was compared.", "properties": {"density": {"bar": "met", "least_change_taken_as_resolved": "10%"}, "Young's modulus": {"bar": "missed, with an error in a change of 20%, against a bar of 13% and 44% for predicting no change", "least_change_taken_as_resolved": "22%"}, "refractive index": {"bar": "missed, with an error in a change of 11%, against a bar of 3.5% and 22% for predicting no change", "least_change_taken_as_resolved": "13%"}, "mean bond length": {"bar": "missed, with an error in a change of 2.7% among films, against a bar of 2% and 22% for predicting no change", "least_change_taken_as_resolved": "4%"}, "mean coordination number": {"bar": "missed, with an error in a change of 13% (15% among films), against a bar of 10% and 69% for predicting no change", "least_change_taken_as_resolved": "17%"}}, "failed": {"Tauc gap, between like materials": "an error in a change of 29%, against a bar of 9% and 24% for predicting no change"}}, "atoms_in_the_cell": {"Ge": 31, "Se": 33, "Te": 36}, "density_g_per_cm3": 4.875, "youngs_modulus_gpa": 20.382, "mean_coordination": 2.7, "mean_bond_length_angstrom": 2.538, "formation_energy_ev_per_atom": -0.064, "static_dielectric_constant": 18.494, "refractive_index": 3.597, "tauc_gap_ev": 0.703, "bulk_modulus_gpa": 14.697, "shear_modulus_gpa": 8.031, "electronic_dielectric_constant": 10.827, "hse06_gap_between_levels_at_gamma_ev": 0.902, "failures": [], "structure_from_the_learned_potential": {"cubic_cell_side_angstrom": 14.743, "positions_angstrom": {"Ge": [[11.356, 10.473, 3.725], [6.74, 12.265, 9.349], [8.172, 1.613, 5.261], [12.516, 1.11, 4.295], [1.061, 8.669, 3.379], [12.79, 8.944, 0.112], [7.991, 4.185, 10.426], [13.023, 0.936, 7.91], [11.588, 9.82, 12.201], [9.638, 11.786, 6.491], [9.975, 8.099, 5.866], [3.259, 2.529, 8.097], [12.571, 0.846, 11.878], [4.166, 1.239, 4.321], [6.399, 2.442, 2.539], [13.576, 6.781, 1.17], [7.292, 5.802, 13.261], [2.606, 7.215, 0.06], [0.444, 1.247, 13.722], [6.103, 11.485, 0.615], [9.561, 2.376, 3.176], [2.936, 6.154, 8.719], [3.264, 13.297, 9.949], [1.753, 9.206, 7.934], [12.766, 10.227, 5.771], [8.852, 12.386, 12.62], [2.832, 6.435, 5.543], [1.208, 14.352, 2.495], [2.907, 13.475, 13.787], [5.972, 8.0, 1.129], [12.934, 8.422, 9.243]], "Se": [[2.698, 0.973, 12.97], [11.251, 0.735, 6.295], [8.558, 9.665, 6.902], [4.641, 6.267, 7.084], [1.234, 12.801, 0.657], [5.288, 10.614, 8.4], [12.309, 7.979, 6.727], [11.168, 0.826, 2.384], [6.783, 0.325, 3.596], [13.879, 9.67, 12.858], [11.223, 12.152, 12.406], [5.487, 14.039, 10.344], [9.226, 4.748, 12.402], [5.372, 11.317, 2.862], [2.701, 4.563, 4.125], [14.549, 10.16, 9.14], [5.231, 9.545, 14.21], [8.928, 6.013, 6.137], [7.975, 6.827, 0.575], [7.752, 10.918, 11.047], [9.755, 12.18, 4.132], [13.91, 14.081, 13.176], [3.047, 13.835, 3.871], [3.094, 8.05, 10.137], [10.372, 8.326, 3.523], [12.106, 14.509, 9.763], [3.279, 8.285, 4.162], [2.679, 4.113, 9.838], [4.404, 6.213, 1.259], [14.058, 7.048, 3.512], [10.829, 9.078, 10.078], [8.305, 2.884, 1.19], [10.667, 8.451, 13.894]], "Te": [[6.694, 9.184, 3.334], [10.434, 1.15, 13.362], [0.746, 5.351, 0.129], [13.879, 6.324, 10.309], [11.141, 4.648, 3.564], [5.393, 4.021, 13.556], [3.345, 12.101, 7.635], [13.587, 3.489, 4.382], [9.294, 2.716, 8.801], [1.832, 2.696, 5.721], [5.363, 13.757, 14.468], [12.019, 11.875, 7.562], [0.49, 1.92, 1.525], [5.717, 2.092, 7.645], [8.034, 5.899, 3.62], [8.132, 13.605, 7.569], [5.92, 2.774, 11.141], [1.595, 9.45, 0.966], [0.567, 10.417, 5.309], [12.78, 11.077, 1.663], [7.369, 6.476, 9.336], [6.647, 7.749, 11.675], [1.916, 6.895, 12.267], [11.582, 5.098, 0.87], [8.662, 11.612, 0.379], [11.523, 4.478, 9.557], [13.752, 3.372, 8.325], [0.552, 14.504, 6.971], [3.973, 2.315, 1.766], [1.742, 0.708, 9.543], [8.35, 0.136, 11.981], [2.347, 11.781, 11.859], [13.973, 13.688, 4.223], [6.46, 3.788, 4.941], [13.964, 3.026, 12.296], [0.789, 6.578, 7.214]]}}, "structure_relaxed_by_dft": {"cubic_cell_side_angstrom": 14.766, "positions_angstrom": {"Ge": [[11.388, 10.43, 3.801], [6.742, 12.342, 9.378], [8.381, 1.571, 5.357], [12.629, 1.006, 4.031], [1.085, 8.599, 3.448], [12.79, 8.921, 0.21], [7.687, 4.275, 10.698], [12.964, 1.112, 7.658], [11.628, 9.84, 12.281], [9.701, 11.752, 6.591], [10.015, 8.055, 5.945], [3.417, 2.922, 8.154], [12.591, 0.922, 11.67], [3.983, 1.051, 4.296], [6.44, 2.275, 2.776], [13.632, 6.797, 1.239], [7.19, 6.005, 13.494], [2.743, 7.408, 14.629], [0.505, 1.223, 13.473], [6.154, 11.553, 0.738], [9.63, 2.418, 3.243], [2.974, 5.986, 8.874], [3.229, 13.366, 9.88], [1.809, 9.042, 7.828], [12.815, 10.187, 5.823], [8.851, 12.416, 12.662], [2.787, 6.217, 5.534], [1.207, 14.291, 2.222], [3.005, 13.487, 13.652], [5.965, 8.062, 1.329], [13.081, 8.44, 9.309]], "Se": [[2.797, 0.946, 12.761], [11.366, 0.451, 5.984], [8.624, 9.642, 7.006], [4.593, 6.09, 7.087], [1.186, 12.84, 0.311], [5.281, 10.663, 8.452], [12.361, 7.922, 6.781], [11.159, 0.899, 2.211], [7.079, 0.188, 3.723], [13.895, 9.739, 13.011], [11.217, 12.174, 12.447], [5.459, 14.178, 10.242], [9.017, 4.784, 12.626], [5.414, 11.379, 2.978], [2.793, 4.503, 3.905], [14.729, 10.11, 9.156], [5.253, 9.592, 14.392], [8.916, 6.008, 6.293], [7.991, 6.981, 0.733], [7.652, 10.979, 11.132], [9.798, 12.149, 4.235], [13.973, 14.108, 12.841], [3.076, 13.681, 3.508], [3.113, 8.108, 10.035], [10.377, 8.295, 3.59], [11.942, 0.038, 9.528], [3.265, 8.193, 4.303], [3.647, 4.188, 10.332], [4.348, 6.307, 1.437], [14.106, 6.986, 3.591], [10.962, 9.091, 10.118], [8.23, 3.017, 1.376], [10.696, 8.396, 13.908]], "Te": [[6.712, 9.219, 3.516], [10.464, 1.332, 13.148], [0.734, 5.581, 14.695], [14.048, 6.304, 10.387], [11.199, 4.638, 3.673], [5.158, 4.42, 13.998], [3.39, 12.13, 7.585], [13.799, 3.346, 4.298], [8.951, 2.844, 8.978], [1.797, 2.485, 5.27], [5.438, 13.765, 14.439], [12.11, 11.858, 7.609], [0.568, 1.863, 1.254], [5.813, 1.853, 7.618], [7.966, 5.902, 3.845], [8.175, 13.614, 7.579], [5.805, 2.778, 11.737], [1.558, 9.471, 1.095], [0.571, 10.398, 5.317], [12.703, 11.095, 1.69], [7.154, 6.529, 9.571], [6.503, 7.935, 11.89], [1.617, 7.139, 11.994], [11.59, 5.156, 0.99], [8.716, 11.689, 0.414], [11.356, 4.112, 9.914], [12.758, 3.737, 7.584], [0.61, 14.741, 7.002], [4.081, 2.202, 1.809], [1.834, 0.841, 9.466], [8.428, 0.109, 11.874], [2.523, 11.719, 11.788], [14.087, 13.655, 3.968], [6.458, 3.624, 5.253], [13.998, 3.065, 12.106], [0.779, 6.431, 7.227]]}}, "run_times": ["melt and quench on a learned NEP in LAMMPS, and an anneal on PET-MAD-S 1.6, 6 runs (100 atoms): 852 to 1,208 s each on 4 vCPUs (AMD EPYC).", "r²SCAN+rVV10 relaxation in VASP, 6 runs (100 atoms): 388 to 2,035 s each on 16 vCPUs (AMD EPYC, Intel Xeon).", "r²SCAN response to a field in VASP, 3 runs (100 atoms): 2,576 to 2,954 s each on 16 vCPUs (AMD EPYC, Intel Xeon).", "r²SCAN+rVV10 force constants in VASP, 3 runs (100 atoms): 344 to 875 s each on 16 vCPUs (AMD EPYC).", "r²SCAN+rVV10 elastic constants in VASP, 6 runs (100 atoms): 863 to 1,526 s each on 16 vCPUs (AMD EPYC, Intel Xeon).", "HSE06 levels in VASP, 4 runs (100 atoms): 145 to 233 s each on 16 vCPUs (AMD EPYC, Intel Xeon).", "r²SCAN optical spectrum in VASP, 4 runs (100 atoms): 414 to 1,076 s each on 16 vCPUs (AMD EPYC, Intel Xeon).", "r²SCAN response to a field in VASP, with no result: 160 s on 16 vCPUs (AMD EPYC)."]}